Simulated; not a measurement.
{"formula": "Ge", "space_group": "Fd-3m", "property": "the elastic constants, and the bulk, shear and Young's moduli, in HSE06", "method": {"name": "small strains in HSE06, starting from the crystal as relaxed in HSE06", "program": "dft", "run_in": "HSE06", "as_run": ["The DFT code strained the relaxed crystal in HSE06. Its stresses are corrected for a coarse k-mesh by runs of r²SCAN."], "in_general": "The crystal is relaxed in HSE06, with D3 dispersion if its ground state is in HSE06+D3 or has layers, chains or molecules, and strained slightly along each independent direction, in its magnetic order. Each cell's atoms are relaxed on a coarse k-mesh, and r²SCAN's change of stress on a fine one corrects for that, except in magnetic, correlated or nearly gapless insulators. The moduli are Hill's means at 0 K. The DFT code relaxes the crystal and each strained cell's atoms, and gives the stresses. Our own scripts combine them and fit the constants."}, "notes": ["The DFT code strained the relaxed crystal in HSE06. Its stresses are corrected for a coarse k-mesh by runs of r²SCAN."], "values": {"bulk_modulus_in_HSE06_in_GPa": 73, "shear_modulus_in_HSE06_in_GPa": 56, "Young's_modulus_in_HSE06_in_GPa": 134}, "structure": {"origin_choice": 2, "cell": {"a": 5.682}, "sites": [["Ge", "8a", 0.125, 0.125, 0.125]], "relaxed_in": "HSE06", "starting_structure": "a measured one from the Crystallography Open Database"}, "notes_on_the_results": {"notes": ["Elastic constants in GPa (atoms relaxed under strains of about 1%): C₁₁ = 129, C₁₂ = 45.5, C₄₄ = 68.8.", "A polycrystal, by Hill's mean: bulk modulus 73.2 GPa, shear modulus 56.1 GPa, Young's modulus 134 GPa, Poisson's ratio 0.19.", "Held at the hybrid's lattice and not its own, and with its atoms relaxed, r²SCAN gives a bulk modulus of 69.8 GPa and a shear modulus of 54.8 GPa."]}, "run_times": {"this_calculation": ["r²SCAN relaxation in a fixed cell for the elastic constants (2 atoms, 20×20×20 k-mesh, 1 step): 6 s on 4 vCPUs (Intel Xeon).", "r²SCAN relaxation in a fixed cell for the elastic constants, 2 runs (2 atoms, 20×20×20 k-mesh, 3 steps): 33 to 51 s each on 16 vCPUs (Intel Xeon).", "HSE06 relaxation in a fixed cell for the elastic constants, 2 runs (2 atoms, 6×6×6 k-mesh, 1 step): 8 to 33 s each on 16 vCPUs (Intel Xeon).", "r²SCAN single point for the elastic constants, 4 runs (2 atoms): from 1 s (6×6×6 k-mesh) to 17 s (20×20×20 k-mesh) on 4 vCPUs (Intel Xeon), summing to 35 s.", "Together these used 36 vCPU-minutes."]}}